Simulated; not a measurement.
{"series": "on bare InAs(110): M(NMe₂)₄ dissociates at its bond to NMe₂", "what_changes": "the central atom M", "about": "These values are gathered from the members' own records, and the series may have further members that aren't given here. A pair of members is compared in the methods that have both. The methods disagree on it if two put it in opposite orders, each by more than any stated margin, and it's otherwise too close to tell if one is within that margin. Signs are counted likewise. A percentage is null where the mean size is within the margin. Agreement between methods doesn't show that they're right.", "quantities": [{"quantity": "the adsorption energy, in eV", "methods_and_checks": ["Plane-wave PAW DFT on slabs in the DFT code, with no zero-point terms. A learned potential proposed the structures, r²SCAN+rVV10 converged them, and any other method is a single point on those. This sort of step missed our check against measurements. Against 2 measured activation energies of water's and methanol's sticking on Si(001), with zero-point terms added, r²SCAN+rVV10 was off by 0.45 eV on average (123% of their mean size), and too low in each. On the same structures the error was 0.27 eV (74%) in HSE06-D3(BJ), 0.33 eV (92%) in rev-vdW-DF2, 0.15 eV (40%) in RPBE. An apparent activation energy of sticking is only a rough measure of the saddle's energy from the gas. No precursor was checked. RPBE has no dispersion term, so can put a state that dispersion binds, as it does a large adsorbed molecule, far too high. The methods' agreement is therefore also counted without it."], "members": [{"member": "Hf", "note": "Its own record lists a doubt.", "r²SCAN+rVV10": -1.93, "HSE06-D3(BJ)": -2.09, "rev-vdW-DF2": -1.39, "RPBE": 0.74, "ωB97M-V": -2.11}, {"member": "Ti", "note": "Its own record lists a doubt. Its path starts with one bond already parted, for which no saddle was located.", "r²SCAN+rVV10": -1.33, "HSE06-D3(BJ)": -1.51, "rev-vdW-DF2": -1.0, "RPBE": 0.6, "ωB97M-V": -1.47}], "agreement": {"margin": 0.03, "all methods but RPBE": {"on_each_member's_sign": {"agree": 2, "disagree": 0}, "on_each_pair's_order": {"agree": 1, "disagree": 0}}, "all methods": {"on_each_member's_sign": {"agree": 0, "disagree": 2}, "on_each_pair's_order": {"agree": 0, "disagree": 1}}, "HSE06-D3(BJ) against r²SCAN+rVV10": {"on_each_member's_sign": {"agree": 2, "disagree": 0}, "on_each_pair's_order": {"agree": 1, "disagree": 0}, "mean_difference": -0.17, "mean_absolute_difference_as_percent_of_the_mean_size": 10.4, "mean_absolute_difference_in_changes_between_members_as_percent_of_their_mean_size": 3.3}, "rev-vdW-DF2 against r²SCAN+rVV10": {"on_each_member's_sign": {"agree": 2, "disagree": 0}, "on_each_pair's_order": {"agree": 1, "disagree": 0}, "mean_difference": 0.435, "mean_absolute_difference_as_percent_of_the_mean_size": 26.7, "mean_absolute_difference_in_changes_between_members_as_percent_of_their_mean_size": 35.0}, "ωB97M-V against r²SCAN+rVV10": {"on_each_member's_sign": {"agree": 2, "disagree": 0}, "on_each_pair's_order": {"agree": 1, "disagree": 0}, "mean_difference": -0.16, "mean_absolute_difference_as_percent_of_the_mean_size": 9.8, "mean_absolute_difference_in_changes_between_members_as_percent_of_their_mean_size": 6.7}, "RPBE against r²SCAN+rVV10": {"on_each_member's_sign": {"agree": 0, "disagree": 2}, "on_each_pair's_order": {"agree": 0, "disagree": 1}, "mean_difference": 2.3, "mean_absolute_difference_as_percent_of_the_mean_size": 141.1, "mean_absolute_difference_in_changes_between_members_as_percent_of_their_mean_size": 123.3}}}, {"quantity": "the reaction energy, in eV", "methods_and_checks": ["Plane-wave PAW DFT on slabs in the DFT code, with no zero-point terms. A learned potential proposed the structures, r²SCAN+rVV10 converged them, and any other method is a single point on those. This sort of step missed our check against measurements. Against 2 measured activation energies of water's and methanol's sticking on Si(001), with zero-point terms added, r²SCAN+rVV10 was off by 0.45 eV on average (123% of their mean size), and too low in each. On the same structures the error was 0.27 eV (74%) in HSE06-D3(BJ), 0.33 eV (92%) in rev-vdW-DF2, 0.15 eV (40%) in RPBE. An apparent activation energy of sticking is only a rough measure of the saddle's energy from the gas. No precursor was checked. RPBE has no dispersion term, so can put a state that dispersion binds, as it does a large adsorbed molecule, far too high. The methods' agreement is therefore also counted without it."], "members": [{"member": "Hf", "note": "Its own record lists a doubt.", "r²SCAN+rVV10": -1.0, "HSE06-D3(BJ)": -1.33, "rev-vdW-DF2": -0.65, "RPBE": 1.1, "ωB97M-V": -1.13}, {"member": "Ti", "note": "Its own record lists a doubt.", "r²SCAN+rVV10": -0.93, "HSE06-D3(BJ)": -1.22, "rev-vdW-DF2": -0.58, "RPBE": 1.12, "ωB97M-V": -1.03}], "agreement": {"margin": 0.03, "all methods but RPBE": {"on_each_member's_sign": {"agree": 2, "disagree": 0}, "on_each_pair's_order": {"agree": 1, "disagree": 0}}, "all methods": {"on_each_member's_sign": {"agree": 0, "disagree": 2}, "on_each_pair's_order": {"agree": 0, "disagree": 0, "too_close_to_tell": 1}}, "HSE06-D3(BJ) against r²SCAN+rVV10": {"on_each_member's_sign": {"agree": 2, "disagree": 0}, "on_each_pair's_order": {"agree": 1, "disagree": 0}, "mean_difference": -0.31, "mean_absolute_difference_as_percent_of_the_mean_size": 32.1, "mean_absolute_difference_in_changes_between_members_as_percent_of_their_mean_size": 57.1}, "rev-vdW-DF2 against r²SCAN+rVV10": {"on_each_member's_sign": {"agree": 2, "disagree": 0}, "on_each_pair's_order": {"agree": 1, "disagree": 0}, "mean_difference": 0.35, "mean_absolute_difference_as_percent_of_the_mean_size": 36.3, "mean_absolute_difference_in_changes_between_members_as_percent_of_their_mean_size": 0.0}, "ωB97M-V against r²SCAN+rVV10": {"on_each_member's_sign": {"agree": 2, "disagree": 0}, "on_each_pair's_order": {"agree": 1, "disagree": 0}, "mean_difference": -0.115, "mean_absolute_difference_as_percent_of_the_mean_size": 11.9, "mean_absolute_difference_in_changes_between_members_as_percent_of_their_mean_size": 42.9}, "RPBE against r²SCAN+rVV10": {"on_each_member's_sign": {"agree": 0, "disagree": 2}, "on_each_pair's_order": {"agree": 0, "disagree": 0, "too_close_to_tell": 1}, "mean_difference": 2.08, "mean_absolute_difference_as_percent_of_the_mean_size": 215.0, "mean_absolute_difference_in_changes_between_members_as_percent_of_their_mean_size": 71.4}}}]}